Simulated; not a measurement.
{"formula": "Cd4As2I3", "space_group": "Pa-3", "property": "relaxed structure and ground state", "method": {"name": "vdW-DF3-opt2", "program": "VASP 6.6.1", "in_general": "The crystal is relaxed with density functional theory in VASP, a plane-wave PAW code, using vdW-DF3-opt2, a nonlocal van der Waals functional, with spin. DFT starts from a learned potential's guess (PET-MAD or PET-OMat) where that lies near the starting structure, and from the starting structure too where the guess goes far. A few collinear magnetic orders are tried wherever a moment survives, and the relaxation keeps the starting symmetry unless such an order lowers it. All this is at 0 K, for perfectly ordered crystals, without zero-point energy, spin–orbit coupling or a Hubbard U. VASP gives the energies, forces and stresses, and our own optimiser moves the atoms and the cell, with the stress corrected for the finite cutoff.", "caveats": ["Spin–orbit coupling, which is left out, may narrow this gap. In our tests on 207 iodides, pooled over methods from PBE and r²SCAN to hybrids and G₀W₀, it took 0.2 eV off the gap in the median, and up to 0.5."]}, "values": {"volume_Å3_per_atom": 30.95, "density_g_per_cm3": 5.84, "formation_energy_eV_per_atom": -0.337, "band_gap_eV": 1.24, "least_direct_gap_eV": 1.26, "magnetic_order": "none"}, "structure": {"cell": {"a": 13.061}, "sites": [["Cd", "8c", 0.218, 0.218, 0.218], ["Cd", "24d", -0.001, 0.2448, 0.5319], ["As", "8c", 0.1035, 0.1035, 0.1035], ["As", "8c", 0.4462, 0.4462, 0.4462], ["I", "24d", 0.061, 0.7422, 0.6893]], "relaxed_in": "vdW-DF3-opt2", "starting_structure": "a measured one from the Crystallography Open Database", "before_relaxation": {"space_group": "Pa-3", "cell": {"a": 12.993}, "sites": [["Cd", "8c", 0.2176, 0.2176, 0.2176], ["Cd", "24d", 0.0048, 0.2417, 0.5341], ["As", "8c", 0.1033, 0.1033, 0.1033], ["As", "8c", 0.4467, 0.4467, 0.4467], ["I", "24d", 0.0631, 0.7433, 0.6862]]}}, "measured": ["Measured at an unlisted temperature: a = 12.993 Å (Gallay et al., Acta Crystallographica B, 1975; COD 1001624). The relaxed volume is 1.6% larger. In the measured cell, the relaxed fractional coordinates put every atom within 0.09 Å of its measured place."], "notes_on_the_results": {"notes": ["Relaxed Cd₄As₂I₃: space group Pa-3, 72 atoms in the primitive cell, 30.95 Å³ per atom, 5.84 g/cm³", "Neighbours: Cd1 has 1 As at 2.59 Å and 3 I at 2.96 Å [CdAsI₃, with angles of 89 and 126°]. Cd2 has 2 As at 2.58 and 2.60 Å (147° apart) and 4 I at 3.00 to 3.72 Å. As1 has 4 Cd (3 at 2.58 and 1 at 2.59 Å). As2 has 1 As at 2.44 Å and 3 Cd at 2.60 Å. I has 5 Cd at 2.96 to 3.72 Å. The shortest Cd–Cd distance is 3.79 Å.", "Formation energy: −0.337 eV per atom, from hcp Cd (space group P6_3/mmc), grey As (space group R-3m) and solid I₂ (space group Cmce).", "Magnetism: no moments survive from a start with parallel spins.", "Band gap (vdW-DF3-opt2): 1.24 eV, indirect, from a point near k = (0.33, 0, 0) to Γ. At their nearest, the two edges' k-points lie 0.16 Å⁻¹ apart. The least direct gap is 1.26 eV, at Γ. Spin–orbit coupling, which is left out, may narrow this gap. In our tests on 207 iodides, pooled over methods from PBE and r²SCAN to hybrids and G₀W₀, it took 0.2 eV off the gap in the median, and up to 0.5. Here k is in the reciprocal axes of the conventional cell."]}, "run_times": {"this_calculation": ["The learned potential PET-MAD, first guess at the structure, which DFT may not use (72 atoms): 12 s on 4 vCPUs (Intel Xeon).", "VASP, vdW-DF3-opt2 single point, 2 runs (72 atoms): 17 min (3×3×3 k-mesh) and 32 min (4 k-points, spin-polarised, light settings) on 32 vCPUs.", "The learned potential PET-OMat, finite-difference Hessian to precondition DFT's relaxation (72 atoms): 11 s on 4 vCPUs (Intel Xeon).", "VASP, vdW-DF3-opt2 relaxation (72 atoms, 4 k-points, 3 steps): 44 min on 32 vCPUs (AMD EPYC).", "VASP, vdW-DF3-opt2 single point with band energies (72 atoms, 4 k-points, bands at 32 k-points): 1.8 h on 32 vCPUs (AMD EPYC).", "Together these used 107 vCPU-hours."]}}